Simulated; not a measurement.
{"formula": "CsKBe2Cl6", "space_group": "C2/c", "property": "Bader charges", "method": {"name": "r²SCAN+rVV10, with Bader's analysis of the density", "program": "our DFT code", "known_error": "In our tests on over 100 crystals, our DFT code's and VASP's mean charges of an element differed by 0.01 e in the median, and by about 0.3 e at most, in perchlorates, where our DFT code's match a calculation with all the electrons."}, "notes": ["A Bader charge is not an oxidation state: in a salt it's usually smaller, and in an alloy it also counts how the atoms share the space.", "Our own script averages the atoms' charges, and gives any maximum of the density on a bond between two like atoms of a non-metal or metalloid to those atoms.", "The remaining notes are on the crystal's structure and ground state.", "The gap of a halide in r²SCAN+rVV10 is typically 25 to 35% too narrow, by our tests."], "structure": {"cell": {"a": 11.078, "b": 13.041, "c": 9.031, "beta": 110.19}, "sites": [["Cs", "4e", 0, 0.1502, 0.25], ["K", "4e", 0, 0.589, 0.25], ["Be", "8f", 0.248, 0.3842, 0.2932], ["Cl", "8f", 0.0894, 0.3877, 0.1172], ["Cl", "8f", 0.1627, 0.2434, 0.6479], ["Cl", "8f", 0.1939, 0.0054, 0.0819]], "relaxed_in": "r²SCAN+rVV10", "starting_structure": "a calculated one from the Alexandria database"}, "values": {"mean_charges_e": {"Cs": 0.89, "K": 0.88, "Be": 1.72, "Cl": -0.87}, "mean_basin_volumes_Å3": {"Cs": 38.1, "K": 21.1, "Be": 2.1, "Cl": 36.4}}, "ground_state": {"method": "r²SCAN+rVV10", "program": "our DFT code", "energy_above_hull_meV_per_atom": 66, "magnetic_order": "none"}, "notes_on_the_results": {"notes": ["The basins leave out 8% of the cell, where the density is under 0.001 electrons per bohr³."]}, "run_times": {"this_property": ["Our DFT code, r²SCAN+rVV10 single point with Bader charges (20 atoms, 84 k-points): 26 s on 16 vCPUs (Intel Xeon)."]}}